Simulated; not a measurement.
{"formula": "Sr3IrGa", "space_group": "Pmmn", "property": "plasma frequency and Fermi velocity", "method": {"name": "r²SCAN", "program": "The DFT code and BoltzTraP2 26.3.1", "known_error": "In our tests on 28 metals, its plasma frequencies missed the measured ones by 13% in the median and were mostly too high, most of all in the magnets Fe and FeSn, at 1.7 and 2.6 times the measured."}, "notes": ["BoltzTraP2 interpolated the bands from 308 irreducible k-points. The sums over the Fermi surface are at 300 K, without spin–orbit coupling. The plasma frequency is Drude's, unscreened. All electrons are taken to have one mean free path λ, which isn't calculated. Correlations that make electrons heavier are left out."], "structure": {"origin_choice": 2, "cell": {"a": 4.618, "b": 9.895, "c": 6.926}, "sites": [["Sr", "2a", 0.25, 0.25, 0.2351], ["Sr", "4e", 0.25, 0.0557, 0.7754], ["Ir", "2b", 0.25, 0.75, 0.0703], ["Ga", "2b", 0.25, 0.75, 0.4191]], "relaxed_in": "r²SCAN", "starting_structure": "a calculated one from the Alexandria database"}, "values": {"plasma_frequency_eV": 2.95, "rms_fermi_velocity_1e5_m_per_s": 4.25, "resistivity_times_mean_free_path_1e-16_ohm_m2": 26.3, "lowest_plasma_frequency_eV": 1.6, "highest_plasma_frequency_eV": 3.55, "resistivity_times_mean_free_path_along_best_axis_1e-16_ohm_m2": 19.3, "resistivity_times_mean_free_path_along_worst_axis_1e-16_ohm_m2": 71.7}, "ground_state": {"method": "r²SCAN", "program": "dft", "energy_above_hull_meV_per_atom": 110, "magnetic_order": "none"}, "notes_on_the_results": {"notes": ["The plasma frequency is 3.55 eV along c, 3.30 along a and 1.60 along b, with a root mean square of 2.95. On their own k-mesh, these sums have 0.58 states per eV and atom at the Fermi level.", "The resistivity times λ is 19.3 × 10⁻¹⁶ Ω m² along a, 20.7 along c and 71.7 along b, with a harmonic mean of 26.3."]}, "run_times": {"this_property": ["r²SCAN single point with band energies, 5 runs (10 atoms, 144 k-points): from 8 s (bands at 126 k-points) to 18 s (bands at 320 k-points) on 16 vCPUs (AMD EPYC), summing to 59 s.", "BoltzTraP2, band interpolation and Boltzmann transport, 3 runs (10 atoms): from 3 s (7 bands, 126 irreducible k-points) to 4 s (7 bands, 308 irreducible k-points) on 4 vCPUs (AMD EPYC), summing to 11 s.", "Together these used 16 vCPU-minutes."]}}